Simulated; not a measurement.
{"formula": "Al2Se5", "space_group": "C2/m", "property": "effective masses", "method": {"name": "r²SCAN+rVV10 without spin–orbit coupling or phonons, as the bare bands' conductivity masses, averaged over each edge's carriers at 300 K", "program": "The DFT code and BoltzTraP2 26.3.1", "known_error": "In our tests against HSE06 with spin–orbit coupling, r²SCAN's mean masses were 8% off for the electrons of 12 semiconductors and 13% off for the holes of nine, which were mostly too light."}, "notes": ["A carrier's mass is the harmonic mean over directions.", "The distance to the next band is the least at one k-point, among the states within 0.1 eV of the edge.", "Coordinates of k are in the reciprocal axes of the conventional cell.", "The remaining notes are on the crystal's structure and ground state.", "The gap in r²SCAN+rVV10 is typically 20 to 30% too narrow, by our tests."], "caution": "Some of these results are doubtful; see the notes after them.", "structure": {"cell": {"a": 12.763, "b": 3.777, "c": 9.018, "beta": 126.53}, "sites": [["Al", "4i", 0.3734, 0, 0.6049], ["Se", "2a", 0, 0, 0], ["Se", "4i", 0.1794, 0, 0.5996], ["Se", "4i", 0.4168, 0, 0.1169]], "relaxed_in": "r²SCAN+rVV10", "starting_structure": "a calculated one from the Alexandria database"}, "values": {"electron_mass_mₑ": 0.33, "electron_masses_by_direction_mₑ": {"along b": 0.15, "at 16° from c": 0.52, "at 16° from the normal to the bc plane": 1.6}, "electron_mass_within_layers_mₑ": 0.27, "electron_density_of_states_mass_mₑ": 0.71, "effective_density_of_conduction_states_at_300_K_per_cm3": 1.5e+19, "conduction_bottom_at": "near k = (0.48, 0, −0.35)", "distance_to_the_next_conduction_band_eV": 0.64, "hole_mass_mₑ": 0.88, "hole_masses_by_direction_mₑ": {"along b": 0.58, "at 5° from the normal to the ab plane": 0.84, "at 5° from a": 2.0}, "hole_mass_within_layers_mₑ": 0.69, "hole_density_of_states_mass_mₑ": 0.96, "effective_density_of_valence_states_at_300_K_per_cm3": 2.4e+19, "valence_top_at": "zone-boundary point k = (0, 0, 0.5)", "distance_to_the_next_valence_band_eV": 0.51}, "ground_state": {"method": "r²SCAN+rVV10", "program": "dft", "energy_above_hull_meV_per_atom": 36, "magnetic_order": "none"}, "notes_on_the_results": {"notes": ["HSE06 puts the valence top near k = (0.15, 0.18, 0.07), so the holes' masses may differ from these."]}, "run_times": {"this_property": ["r²SCAN+rVV10 single point with band energies (7 atoms, 60 k-points, bands at 88 k-points): 11 s on 4 vCPUs (AMD EPYC).", "r²SCAN+rVV10 single point with band energies, 4 runs (7 atoms, 60 k-points): from 7 s (bands at 257 k-points) to 12 s (bands at 320 k-points) on 16 vCPUs (AMD EPYC), summing to 38 s.", "BoltzTraP2, band interpolation and Boltzmann transport (7 atoms, 3 bands, 592 irreducible k-points): 4 s on 4 vCPUs (AMD EPYC).", "Together these used 11 vCPU-minutes."]}}